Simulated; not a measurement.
{"formula": "Ag3IF3", "space_group": "C2/m", "property": "electric field gradients and quadrupole couplings", "method": {"name": "r²SCAN", "program": "dft", "known_error": "In our tests on 74 crystals, 83 quadrupole couplings of various elements lay typically 10% from the measured ones, and within 25% four times in five, though small ones can be far off."}, "notes": ["The gradients are for atoms at rest. Vzz is the tensor's principal value of largest size. A coupling is the size of eQVzz/h, for the isotope's tabulated quadrupole moment Q (Stone, IAEA, INDC(NDS)-0833, 2021). A site's number counts its element's sites in the structure's order.", "Spin–orbit coupling is left out, which can move the gradients at and beside I. In our tests it moved some heavy elements' by next to nothing, and Bi's in Bi₂Se₃ by over half."], "caution": "Some of these results are doubtful; see the notes after them.", "structure": {"cell": {"a": 13.032, "b": 3.828, "c": 11.866, "beta": 115.76}, "sites": [["Ag", "4i", 0.0017, 0, 0.2805], ["Ag", "4i", 0.2382, 0, 0.1238], ["Ag", "4i", 0.2915, 0, 0.3988], ["I", "4i", 0.3804, 0, 0.8008], ["F", "4i", 0.1522, 0, 0.4802], ["F", "4i", 0.1732, 0, 0.9035], ["F", "4i", 0.4231, 0, 0.3188]], "relaxed_in": "r²SCAN", "starting_structure": "a calculated one from the Alexandria database"}, "values": {"sites": {"Ag1": {"Vzz_1e21_V_per_m2": -9.77, "asymmetry": 0.84}, "Ag2": {"Vzz_1e21_V_per_m2": -5.62, "asymmetry": 0.85}, "Ag3": {"Vzz_1e21_V_per_m2": 6.46, "asymmetry": 0.44}, "I": {"Vzz_1e21_V_per_m2": -50.5, "asymmetry": 0.7, "Vzz_axis": "at 86° to its shortest bond (to Ag)", "isotope": "127I", "quadrupole_coupling_size_MHz": 840, "highest_NQR_line_MHz": 233}, "F1": {"Vzz_1e21_V_per_m2": -2.61, "asymmetry": 0.3}, "F2": {"Vzz_1e21_V_per_m2": -2.19, "asymmetry": 0.65}, "F3": {"Vzz_1e21_V_per_m2": -5.65, "asymmetry": 0.26}}}, "ground_state": {"method": "r²SCAN", "program": "dft", "energy_above_hull_meV_per_atom": 39, "magnetic_order": "none"}, "notes_on_the_results": {"notes": ["At I, a coarser mesh of k-points changes the gradient by 9%.", "By Löwdin's projections, I's p orbital along the axis of Vzz holds 1.91 electrons, and the two across it 1.63 each on average. These counts move charge from anions to cations, so they compare only between sites with like neighbours, and to about 0.03 electron. In our tests such counts followed large changes of a gradient, but not always those of about 10%.", "At Ag1, Ag2, Ag3, F1, F2 and F3, a coarser mesh of k-points may change the gradient by up to a quarter, or by 0.04 × 10²¹ V/m² where it is small.", "Where the asymmetry is near 1, Vzz's sign and axis say little.", "The remaining notes are on the crystal's structure and ground state.", "The crystal's relaxation began in space group P-1 with 14 atoms in the primitive cell, and ended within 0.03 Å of the higher symmetry of space group C2/m.", "By the formula's charges, there are holes on its Ag or its anions, which r²SCAN may spread too far. So the real crystal may have moments or a gap, as most other salts with such holes do in our calculations."]}, "run_times": {"this_property": ["r²SCAN single point with electric field gradients, 2 runs (14 atoms): 36 s (364 k-points) and 76 s (816 k-points) on 16 vCPUs (Intel Xeon).", "r²SCAN single point (14 atoms, 364 k-points): 57 s on 16 vCPUs (Intel Xeon).", "Together these used 45 vCPU-minutes."]}}